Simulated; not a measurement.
{"formula": "Ca2CuRhO6", "space_group": "P2_1/c", "property": "orbital make-up of the electronic states", "method": {"name": "r²SCAN, with Löwdin's projections of the states", "program": "our DFT code", "known_error": "In our tests on 61 crystals, our DFT code and VASP agreed within 0.05 eV on a centre and 1 point on a share nine times in ten, but another choice of orbitals often changes a share by 10 to 60% of itself, and typically moves a centre by 0.1 eV, or by 0.3 for an early metal's d and 0.7 for a metal's p."}, "notes": ["Our DFT code projects the states on free atoms' orbitals, made orthogonal by Löwdin's method, and our own script averages over energy, so counts and shares are approximate.", "A shell's centre is the mean energy of the middle 80% of its filled states, over all its element's atoms, and its marks are the means around their 10% and 90% points. Its count includes its share of the bonds, so a formally empty shell has one too.", "What a shell has below the lowest energy that is counted, as in the 2s bands of N, O and F, is left out, so its count can be short.", "Energies are from the Fermi level, and states are counted down to −12 eV. A shell may have gaps between its marks, so its centre is a mean and needn't be a level. Weight in a distant band can pull a mark far out, and the centre too.", "Densities of states are of both spins, and are converged to about 5%, except beside narrow peaks and in dips. Those at the Fermi level are averaged over about 0.1 eV, so beside a steep edge they take in its tail.", "The rest of the states lies in shells that aren't named, such as most elements' outer s, or in no orbital, as between the atoms. Most metals' empty p shells aren't projected on, so their neighbours' counts and shares take in part of that weight.", "The empty d shell of Ca is projected on for the shares, and not for the counts.", "The d shell of Ca is wide enough to take in part of the neighbours' states, so its weight at the Fermi level can be too high.", "The remaining notes are on the crystal's structure and ground state.", "Without a U, r²SCAN can turn an insulating oxide or halide with moments into a metal.", "r²SCAN can give a metal moments that are too large, or that the real one lacks, and can choose the wrong order."], "caution": "The crystal's structure or ground state is in some doubt; see the notes after the results.", "structure": {"cell": {"a": 5.316, "b": 5.522, "c": 9.244, "beta": 124.95}, "sites": [["Ca", "4e", 0.2343, 0.0603, 0.7489], ["Cu", "2a", 0, 0, 0], ["Rh", "2d", 0.5, 0, 0.5], ["O", "4e", 0.1567, 0.1973, 0.4539], ["O", "4e", 0.2584, 0.7053, 0.4518], ["O", "4e", 0.3444, 0.027, 0.2522]], "relaxed_in": "r²SCAN", "starting_structure": "a calculated one from the Alexandria database"}, "values": {"filled_shells": {"Cu 3d": {"electrons_per_atom": 9.0, "centre_eV": -3.4, "lower_mark_eV": -5.5, "upper_mark_eV": -1.3}, "Rh 4d": {"electrons_per_atom": 6.7, "centre_eV": -4.53, "lower_mark_eV": -6.5, "upper_mark_eV": -0.7}, "O 2p": {"electrons_per_atom": 5.0, "centre_eV": -2.91, "lower_mark_eV": -5.9, "upper_mark_eV": -0.9}}, "states_at_the_fermi_level_per_eV_per_atom": 0.19, "mean_states_per_eV_per_atom_in_ranges_from_the_fermi_level": {"−1.5 to 0 eV": 0.68, "−0.3 to 0 eV": 0.18, "0 to 0.3 eV": 0.27, "0 to 1.5 eV": 0.27}, "shares_at_the_fermi_level_percent": {"O 2p": 48, "Rh 4d": 34, "Cu 3d": 12, "Ca 3d": 2, "the rest": 4}, "states_at_the_fermi_level_per_eV_per_atom_of_its_element": {"Ca 3d": 0.019, "Cu 3d": 0.23, "Rh 4d": 0.63, "O 2p": 0.15}}, "ground_state": {"method": "r²SCAN", "program": "our DFT code", "energy_above_hull_meV_per_atom": 65, "magnetic_order": "ferromagnetic"}, "notes_on_the_results": {"notes": ["Within 1.5 eV of the Fermi level the density of states, per eV and atom and averaged over about 0.1 eV, is highest (1.08) at −1.00 eV. It stays above half of that from −2.73 to −0.48 eV, which reaches beyond those 1.5 eV. Within 1.5 eV of the Fermi level it is lowest (0.000) at the upper end of that range.", "The remaining notes are on the crystal's structure and ground state.", "The ground state leaves out spin–orbit coupling, which is strong on Rh, and can change or remove the moments, and with them the order and any gap."]}, "run_times": {"this_property": ["Our DFT code, r²SCAN single point with density of states, 2 runs (20 atoms, 245 k-points, 1,404-point k-mesh for the density of states, spin-polarised): 4.6 to 5.2 min each on 16 vCPUs (Intel Xeon).", "Of these, the runs added for the analysis of the shells (methods run: r²SCAN) used 84 vCPU-minutes.", "Of these, the runs added for the analysis of the Fermi level (methods run: r²SCAN) used 74 vCPU-minutes.", "A calculation may also rest on runs that weren't added for it."]}}